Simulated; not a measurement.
{"formula": "Gd2GeWO8", "space_group": "I-4", "property": "relaxed structure and formation energy", "method": {"name": "r²SCAN", "program": "dft", "known_error": "On oxides and halides in our tests, it missed measured formation enthalpies by 0.07 eV per atom and volumes by 1% on average. Its competing phases and elements may have used any of our builds. Put on one zero, their energies agreed within 0.13 meV per atom in nine of ten, but about one magnetic run in fifty ended in another state."}, "notes": ["A learned potential took the relaxation's first steps, and DFT finished it. No distortion of lower symmetry was looked for, except any that an order of spins or orbitals brings, so the crystal may be unstable against one.", "The values with spin–orbit coupling rest on a further run, with no atom moved and the spins started along c. All the others leave it out.", "The hull is built from a list of measured and predicted phases of these elements, in the same method. Most of those were relaxed by a learned potential and then loosely by DFT, which in a few left the potential's cell as it was.", "In our tests the cohesive energies of 22 transition metals missed by 0.4 eV per atom on average, and a compound carries its elements' errors in proportion.", "A label such as Gd1 counts that element's sites, in the structure's order.", "In a wide-gap oxide of Ti, V, Nb, Ta, Mo or W, the gap in r²SCAN is typically 0 to 15% below the measured edge of absorption, by our tests.", "r²SCAN can choose the wrong magnetic order, or give one to a crystal that really has none."], "values": {"formation_energy_eV_per_atom": -2.921, "energy_above_hull_meV_per_atom": 0, "cohesive_energy_eV_per_atom": 6.47, "band_gap_eV": 3.47, "gap_is_direct": false, "least_direct_gap_eV": 3.67, "density_g_per_cm3": 7.83, "volume_Å3_per_atom": 12.35, "magnetic_order": "ferrimagnetic", "kind_of_order_is_decided_in_this_method": true, "net_moment_μB_per_formula_unit": 0.0, "formation_energy_with_spin_orbit_eV_per_atom": -2.916, "band_gap_with_spin_orbit_eV": 3.45, "dimensions_of_bonding": 3, "is_polar": false, "nearest_neighbours_Å": {"Ge–O": 1.78, "W–O": 1.79, "Gd–O": 2.37}, "neighbours": {"Gd1": "8 O at 2.39 Å [GdO₈ triangular dodecahedron]", "Gd2": "8 O (4 at 2.37 and 4 at 2.42 Å) [GdO₈ triangular dodecahedron]", "Ge": "4 O at 1.78 Å [GeO₄ tetrahedron, angles 107 to 114°]", "W": "4 O at 1.79 Å [WO₄ tetrahedron, angles 105 to 118°]", "O1": "1 W at 1.79 Å and 2 Gd at 2.37 and 2.39 Å", "O2": "1 Ge at 1.78 Å and 2 Gd at 2.39 and 2.42 Å"}, "shortest_distances_of_other_pairs_Å": {"Gd–Ge": 3.64, "Gd–W": 3.64, "Gd–Gd": 3.8, "Ge–W": 3.8}, "lowest_mixture_of_other_formulas": [{"formula": "Gd2WO6", "space_group": "P2/c", "share_of_atoms": 0.75, "formation_energy_eV_per_atom": -3.247, "structure_is_by_analogy": true}, {"formula": "GeO2", "space_group": "P4_2/mnm", "share_of_atoms": 0.25, "formation_energy_eV_per_atom": -1.818, "structure_is_from": "the Materials Project"}], "energy_above_that_mixture_meV_per_atom": -31}, "structure": {"cell": {"a": 5.15, "c": 11.174}, "sites": [["Gd", "2a", 0, 0, 0], ["Gd", "2c", 0, 0.5, 0.25], ["Ge", "2b", 0, 0, 0.5], ["W", "2d", 0, 0.5, 0.75], ["O", "8g", 0.1538, 0.2436, 0.8321], ["O", "8g", 0.1658, 0.762, 0.4133]], "relaxed_in": "r²SCAN", "before_relaxation": {"source": "a calculated one, made by putting other elements into a structure from the Materials Project or the Crystallography Open Database and relaxing it with the learned potential PET-OMat", "space_group": "I-4", "cell": {"a": 5.205, "c": 11.27}, "sites": [["Gd", "2a", 0, 0, 0], ["Gd", "2c", 0, 0.5, 0.25], ["Ge", "2b", 0, 0, 0.5], ["W", "2d", 0, 0.5, 0.75], ["O", "8g", 0.1573, 0.2392, 0.8322], ["O", "8g", 0.1709, 0.7646, 0.4128]]}}, "notes_on_the_results": {"notes": ["Through its 8 O, each Gd shares edges with 4 Gd, and corners with 4 Ge and 4 W. Through its 4 O, Ge shares corners with 8 Gd. Through its 4 O, W shares corners with 8 Gd.", "The formation energy is relative to ferromagnetic hcp Gd, diamond Ge, bcc W and O₂ molecules.", "Another structure of this formula, one from our own calculations in space group C2, lies 4 meV per atom below the crystal, which counts as a tie, and has nearly the same volume.", "The relaxed crystal is itself among the listed phases, one built by analogy with a form of Gd₂GeMoO₈.", "Its opposed Gd moments are equal, as in an antiferromagnet, and it counts as ferrimagnetic only because no symmetry relates their sites.", "The band gap runs from the top of the valence bands at a point near k = (0.08, 0.56, 0.06) in the spin of the positive moments to the bottom of the conduction bands at the zone-boundary point k = (0.5, 0.5, 0) in the other. The least direct gap within one spin lies at a point near k = (0.37, 0.53, 0). Here k is in the reciprocal axes of the conventional cell."]}, "run_times": {"relaxation_and_ground_state": ["r²SCAN single point, 13 runs (spin-polarised): from 6 s (12 atoms, 36 k-points, light settings) to 1.7 min (24 atoms, 128 k-points) on 4 vCPUs (Intel Xeon), summing to 7.5 min.", "r²SCAN relaxation (12 atoms, 75 k-points, spin-polarised, 5 steps): 28 s on 4 vCPUs (Intel Xeon 6975P-C).", "r²SCAN single point with band energies, 3 runs (12 atoms, spin-polarised): from 10 s (36 k-points, bands at 13 k-points) to 2.6 min (256 k-points, bands at 81 k-points) on 4 vCPUs, summing to 4.0 min.", "r²SCAN+SOC single point with band energies (12 atoms, 36 k-points, bands at 13 k-points): 60 s on 4 vCPUs (Intel Xeon Platinum 8259CL).", "Together these used 52 vCPU-minutes."]}}